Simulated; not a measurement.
{"formula": "Fr2Li3Br5", "space_group": "C2/m", "property": "band gap", "method": {"name": "HSE06, without phonons or spin–orbit coupling, but for the values that name the coupling", "program": "dft"}, "notes": ["The change that spin–orbit coupling makes to the gap is from HSE06 made self-consistent with it.", "The remaining notes are on the crystal's structure and ground state.", "Nearly all the compounds of Fr from which the hull is built are copies of like elements' compounds, so a missing competing phase is likelier than usual."], "values": {"band_gap_eV": 5.33, "gap_type": "direct", "valence_top_at": "Γ", "conduction_bottom_at": "Γ", "least_direct_gap_eV": 5.33, "band_gap_with_spin_orbit_eV": 5.16, "least_direct_gap_with_spin_orbit_eV": 5.16}, "structure": {"cell": {"a": 15.972, "b": 4.316, "c": 10.03, "beta": 114.79}, "sites": [["Fr", "4i", 0.189, 0, 0.7256], ["Li", "2a", 0, 0, 0], ["Li", "4i", 0.4539, 0, 0.7077], ["Br", "2d", 0, 0.5, 0.5], ["Br", "4i", 0.1294, 0, 0.3001], ["Br", "4i", 0.4036, 0, 0.0607]], "relaxed_in": "r²SCAN+rVV10", "starting_structure": "a guess, made by putting other elements into another crystal's structure, with its cell estimated from like compounds, by learned potentials and a fit to DFT's volumes"}, "ground_state": {"method": "r²SCAN+rVV10", "program": "dft", "energy_above_hull_meV_per_atom": 12, "band_gap_eV": 4.76, "band_gap_with_spin_orbit_eV": 4.62, "magnetic_order": "none"}, "notes_on_the_results": {"on_the_method": {"known_error": "In our tests on ten ionic halides to which it gave 4 to 6 eV, HSE06 was 1.1 to 2.6 eV narrower than the measured band gap."}}, "run_times": {"this_property": ["HSE06 single point with band energies (10 atoms, 20 k-points, bands at 4 k-points): 13 s on 16 vCPUs (Intel Xeon).", "HSE06 single point (10 atoms, 16 k-points): 12 s on 16 vCPUs (Intel Xeon).", "HSE06+SOC single point (10 atoms, 16 k-points): 97 s on 32 vCPUs (AMD EPYC).", "Together these used 58 vCPU-minutes."]}}